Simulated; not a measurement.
{"formula": "C14H9Cu2N5S2", "space_group": "P-1", "property": "spin–orbit splittings at the band edges", "method": {"name": "r²SCAN with spin–orbit coupling", "program": "dft", "known_error": "In our tests on 11 semiconductors with no atom heavier than tellurium, r²SCAN's split-off energies were typically 5% under the measured ones (in Carrier and Wei, arXiv:cond-mat/0403409), while its gaps are usually too narrow, and its spin splittings have had only one test against measurement (Sakano et al., arXiv:1205.3005)."}, "notes": ["The bands, and so the gap, were made self-consistent with spin–orbit coupling, with no atom moved.", "The crystal has an inversion, which with time reversal keeps every level twofold, so no band's spins are split.", "Coordinates of k are in the reciprocal axes of the conventional cell.", "The remaining notes are on the crystal's structure and ground state.", "r²SCAN+rVV10 puts Cu's and Ag's filled d levels too high, so such a compound's gap is typically 0.6 to 1.1 eV too narrow, and can close."], "structure": {"cell": {"a": 8.702, "b": 8.656, "c": 9.191, "alpha": 82.03, "beta": 89.35, "gamma": 84.2}, "sites": [["Cu", "2i", 0.0414, 0.3605, 0.2803], ["Cu", "2i", 0.3473, 0.3199, 0.6749], ["C", "2i", 0.049, 0.8413, 0.4529], ["C", "2i", 0.1239, 0.3639, 0.9603], ["C", "2i", 0.1498, 0.91, 0.3521], ["C", "2i", 0.1779, 0.8591, 0.9714], ["C", "2i", 0.2136, 0.9867, 0.8735], ["C", "2i", 0.2465, 0.7457, 0.615], ["C", "2i", 0.2902, 0.7357, 0.0222], ["C", "2i", 0.3073, 0.8935, 0.385], ["C", "2i", 0.3547, 0.8097, 0.5205], ["C", "2i", 0.3658, 0.9884, 0.8253], ["C", "2i", 0.3827, 0.4832, 0.3601], ["C", "2i", 0.4203, 0.962, 0.2851], ["C", "2i", 0.4427, 0.7361, 0.9764], ["C", "2i", 0.4777, 0.8644, 0.8772], ["N", "2i", 0.0946, 0.7596, 0.5831], ["N", "2i", 0.1227, 0.3378, 0.0894], ["N", "2i", 0.3883, 0.0988, 0.1934], ["N", "2i", 0.4324, 0.0954, 0.7247], ["N", "2i", 0.4884, 0.5479, 0.3132], ["H", "2i", 0.0739, 0.148, 0.5706], ["H", "2i", 0.0602, 0.8527, 0.009], ["H", "2i", 0.1055, 0.974, 0.249], ["H", "2i", 0.1278, 0.0822, 0.8338], ["H", "2i", 0.2567, 0.6384, 0.0992], ["H", "2i", 0.2809, 0.6802, 0.7206], ["H", "2i", 0.2863, 0.1683, 0.185], ["H", "2i", 0.4753, 0.796, 0.5521], ["H", "2i", 0.4704, 0.3584, -0.0165], ["S", "2i", 0.1174, 0.3969, 0.7805], ["S", "2i", 0.2406, 0.3903, 0.4371]], "relaxed_in": "r²SCAN+rVV10", "starting_structure": "a measured one from the Crystallography Open Database"}, "values": {"r²SCAN_gap_without_the_coupling_eV": 1.23, "r²SCAN_gap_with_the_coupling_eV": 1.22, "valence_top_at": "near k = (0.48, 0.17, 0.48)", "conduction_bottom_at": "near k = (−0.04, 0.21, 0.21)", "valence_spin_splitting_meV": 0, "valence_spin_splitting_coefficient_α_eV_Å": 0, "conduction_spin_splitting_meV": 0, "conduction_spin_splitting_coefficient_α_eV_Å": 0}, "ground_state": {"method": "r²SCAN+rVV10", "program": "dft", "energy_above_hull_meV_per_atom": 213, "magnetic_order": "none"}, "notes_on_the_results": {"notes": ["Without the coupling, neither edge is a threefold level that lies clear of the other bands, so no split-off energy is given.", "The remaining notes are on the crystal's structure and ground state.", "Its volume ends 6% smaller than in the measured structure from which it began. The calculation leaves out thermal and zero-point expansion."]}, "run_times": {"this_property": ["r²SCAN single point, 2 runs (64 atoms): 8 s (16 k-points) and 28 s (60 k-points) on 16 vCPUs (AMD EPYC).", "r²SCAN single point with band energies, 2 runs (64 atoms, 16 k-points): 26 s (bands at 96 k-points) and 30 s (bands at 76 k-points) on 16 vCPUs (AMD EPYC).", "r²SCAN+SOC single point with band energies (64 atoms, 16 k-points, with a search for the band edges over many further k-points): 41 s on 16 vCPUs (AMD EPYC).", "Together these used 35 vCPU-minutes."]}}